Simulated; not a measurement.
{"formula": "KMnAlO4", "space_group": "P2/m", "property": "orbital make-up of the electronic states", "method": {"name": "r²SCAN+U (U = 1.7 eV on Mn), with Löwdin's projections of the states", "program": "our DFT code", "known_error": "In our tests on eleven compounds of Cr to Ni, VASP's U, which acts on other orbitals than our DFT code's, gave the d states 1 to 9 points more of the valence edge, in one made the lowest empty state another band's, and moved the d states' centre up by up to 0.4 eV and the anion's p down by up to 0.6 in the five where those were compared, while another choice of orbitals often changes a share by 10 to 60% of itself."}, "notes": ["Our DFT code projects the states on free atoms' orbitals, made orthogonal by Löwdin's method, and our own script averages over energy, so counts and shares are approximate.", "A shell's centre is the mean energy of the middle 80% of its filled states, over all its element's atoms, and its marks are the means around their 10% and 90% points. Its count includes its share of the bonds, so a formally empty shell has one too.", "What a shell has below the lowest energy that is counted, as in the 2s bands of N, O and F, is left out, so its count can be short.", "Energies are from the valence-band top, and states are counted down to −12 eV, or −17 for K 3p. A shell may have gaps between its marks, so its centre is a mean and needn't be a level. Weight in a distant band can pull a mark far out, and the centre too.", "The U lowers the filled states of the shell that it acts on and raises the empty ones, so these figures depend on its size.", "The shares of the highest filled and the lowest empty state are means over any states that are degenerate with them. Those within 0.3 eV can differ, since a flatter band nearby can outweigh that state.", "The rest of the states lies in shells that aren't named, such as most elements' outer s, or in no orbital, as between the atoms. Most metals' empty p shells aren't projected on, so their neighbours' counts and shares take in part of that weight.", "The remaining notes are on the crystal's structure and ground state.", "In our tests on oxides, the gap in r²SCAN with a U missed measured ones by 0.5 eV on average, and was about as often too wide as too narrow.", "r²SCAN+U can choose the wrong magnetic order, or give one to a crystal that really has none."], "values": {"filled_shells": {"K 3p": {"electrons_per_atom": 5.9, "centre_eV": -11.66, "lower_mark_eV": -12.4, "upper_mark_eV": -11.2}, "Mn 3d": {"electrons_per_atom": 4.8, "centre_eV": -3.32, "lower_mark_eV": -5.4, "upper_mark_eV": -0.9}, "Al 3p": {"electrons_per_atom": 0.6, "centre_eV": -3.36, "lower_mark_eV": -4.9, "upper_mark_eV": -1.2}, "O 2p": {"electrons_per_atom": 5.1, "centre_eV": -2.15, "lower_mark_eV": -4.6, "upper_mark_eV": -0.3}}, "shares_within_0.3_eV_of_the_valence_band_top_percent": {"O 2p": 91, "Mn 3d": 6, "the rest": 3}, "shares_within_0.3_eV_of_the_conduction_band_bottom_percent": {"Mn 3d": 52, "O 2p": 41, "Al 3p": 1, "the rest": 6}, "shares_of_the_highest_filled_state_percent": {"O 2p": 88, "Mn 3d": 9, "the rest": 2}, "shares_of_the_lowest_empty_state_percent": {"Mn 3d": 53, "O 2p": 37, "Al 3p": 1, "the rest": 8}}, "structure": {"cell": {"a": 4.893, "b": 2.883, "c": 6.483, "beta": 105.81}, "sites": [["K", "1a", 0, 0, 0], ["Mn", "1f", 0, 0.5, 0.5], ["Al", "1g", 0.5, 0, 0.5], ["O", "2m", 0.2213, 0, 0.6571], ["O", "2n", 0.2774, 0.5, 0.3445]], "relaxed_in": "r²SCAN+U (U = 1.7 eV on Mn)", "starting_structure": "a calculated one, made by putting other elements into a structure from the Materials Project or the Crystallography Open Database and relaxing it with the learned potential PET-OMat"}, "ground_state": {"method": "r²SCAN+U", "program": "our DFT code", "energy_above_hull_meV_per_atom": 10, "magnetic_order": "antiferromagnetic"}, "notes_on_the_results": {"notes": ["The highest energy at which K 3p holds most of the states is −10.90 eV, and the next band begins 4.40 eV above that.", "The remaining notes are on the crystal's structure and ground state.", "The crystal's relaxation began in space group P-1 with 7 atoms in the primitive cell, and ended within 0.03 Å of the higher symmetry of space group P2/m."]}, "run_times": {"this_property": ["Our DFT code, r²SCAN+U single point with density of states (14 atoms, 108 k-points, 1,197-point k-mesh for the density of states, spin-polarised): 41 s on 16 vCPUs (Intel Xeon)."]}}